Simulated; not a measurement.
{"formula": "Cs3SrAg2(SCN)7", "space_group": "I-42m", "property": "band gap under pressure", "method": {"name": "r²SCAN, from cells of slightly less and more volume with the shape and atoms relaxed, at 0 K", "program": "dft", "known_error": "In our tests of r²SCAN on nine mostly stiff crystals without moments, the gap's dE/d ln V was on average 1.0 eV from the measured one and its dE/dP 7 meV per GPa, though a soft crystal's error per GPa can be many times that."}, "notes": ["The remaining notes are on the crystal's structure and ground state.", "r²SCAN puts Cu's and Ag's filled d levels too high, so such a compound's gap is typically 0.6 to 1.1 eV too narrow, and can close."], "caution": "Some of these results are doubtful; see the notes after them.", "structure": {"cell": {"a": 11.103, "c": 20.2}, "sites": [["Cs", "4c", 0, 0.5, 0], ["Cs", "8i", 0.2353, 0.2353, 0.2053], ["Ag", "8i", 0.1556, 0.1556, 0.9069], ["Sr", "4e", 0, 0, 0.4038], ["C", "4e", 0, 0, 0.2095], ["C", "8i", 0.2029, 0.2029, 0.5084], ["C", "16j", 0.0627, 0.3131, 0.3538], ["N", "4e", 0, 0, 0.2674], ["N", "8i", 0.1305, 0.1305, 0.4948], ["N", "16j", 0.0044, 0.2324, 0.6394], ["S", "4e", 0, 0, 0.1277], ["S", "8i", 0.1954, 0.1954, 0.0286], ["S", "16j", 0.0737, 0.3438, 0.8447]], "relaxed_in": "r²SCAN", "starting_structure": "a calculated one from the Open Quantum Materials Database"}, "values": {"gap_slope_with_pressure_meV_per_GPa": 86.0, "gap_slope_with_log_volume_eV": -1.31, "least_direct_gap_slope_with_log_volume_eV": null, "hydrostatic_bulk_modulus_GPa": 15.2}, "ground_state": {"method": "r²SCAN", "program": "dft", "energy_above_hull_meV_per_atom": 138, "band_gap_eV": 3.77, "magnetic_order": "none"}, "notes_on_the_results": {"notes": ["With 2% less and more volume (steps of 0.02 in ln V), and the shape and atoms relaxed, the pressure changes by +0.32 and −0.29 GPa, which is a bulk modulus of 15.2 GPa. Each 1% of volume changes a by 0.34% and c by 0.33%.", "The r²SCAN gap changes by +25 meV when squeezed and by −27 meV when stretched, so dE/d ln V is −1.31 eV and dE/dP is 86.0 meV per GPa.", "The least direct gap changes by +26 meV when squeezed and by −42 meV when stretched. Those make no single slope. The squeezed side alone gives a dE/d ln V of −1.28 eV and the stretched side −2.09, and neither counts as a result.", "Its elastic constants didn't settle whether the structure is mechanically stable, and these results are for it with its symmetry kept."]}, "run_times": {"this_property": ["r²SCAN relaxation in a fixed cell, 5 runs (54 atoms, 32 k-points): from 47 s (2 steps) to 3.0 min (6 steps) on 16 vCPUs (Intel Xeon), summing to 8.1 min.", "r²SCAN single point with band energies, 3 runs (54 atoms, 2×2×2 k-mesh, bands at 10 k-points): 12 to 33 s each on 16 vCPUs, summing to 60 s.", "Together these used 2.4 vCPU-hours."]}}